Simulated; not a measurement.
{"formula": "Ca2Si5N8", "space_group": "Cc", "property": "shifts of the vibrations at Γ with pressure", "method": {"name": "harmonic modes at Γ, from force constants by perturbation theory in r²SCAN, in cells with 2% less and more volume, with the shape and atoms relaxed", "program": "The DFT code, with our own scripts for the modes and their slopes", "known_error": "In our tests on 14 insulators without moments, half of 62 measured slopes, all under 10 cm⁻¹ per GPa, were met within 0.4, and nine in ten within 1.1."}, "notes": ["A Grüneisen parameter is −d ln ν/d ln V, and a slope is that times the frequency over the bulk modulus, both at zero pressure and 0 K.", "In our tests, two codes' Grüneisen parameters differed by up to 0.15 for lines above 170 cm⁻¹, and mostly by up to 0.4 for those from 90 to 150, and none under 90 was compared. For a line near 90 cm⁻¹ that pressure softens fast, they were −5.9 and −4.4.", "Polar modes are taken at their transverse frequencies.", "The cell's angles change too, so the axes' changes needn't add up to the volume's.", "The remaining notes are on the crystal's structure and ground state.", "The gap in r²SCAN is typically 20 to 30% too narrow, by our tests."], "values": {"highest_mode_slope_cm-1_per_GPa": 6.0, "highest_mode_gruneisen_parameter": 0.95, "least_gruneisen_parameter_of_modes_from_50_cm-1": -3.1, "modes": [{"frequency_cm-1": 100, "symmetry": "A″", "allowed_in": "Raman and infrared", "gruneisen_parameter": -0.4, "slope_cm-1_per_GPa": -0.2, "kinetic_energy_and_motion": "Ca 42%, N 38%, Si 20%"}, {"frequency_cm-1": 112, "symmetry": "A′", "allowed_in": "Raman and infrared", "gruneisen_parameter": 1.5, "slope_cm-1_per_GPa": 0.9, "kinetic_energy_and_motion": "Ca 69%, N 17%"}, {"frequency_cm-1": 113, "symmetry": "A″", "allowed_in": "Raman and infrared", "gruneisen_parameter": -3.1, "slope_cm-1_per_GPa": -2.0, "kinetic_energy_and_motion": "N 62%, Si 20%, Ca 19%"}, {"frequency_cm-1": 130, "symmetry": "A″", "allowed_in": "Raman and infrared", "gruneisen_parameter": 1.0, "slope_cm-1_per_GPa": 0.7, "kinetic_energy_and_motion": "Ca 92%"}, {"frequency_cm-1": 154, "symmetry": "A′", "allowed_in": "Raman and infrared", "gruneisen_parameter": 1.2, "slope_cm-1_per_GPa": 1.1, "kinetic_energy_and_motion": "Ca 94%"}, {"frequency_cm-1": 160, "symmetry": "A′", "allowed_in": "Raman and infrared", "gruneisen_parameter": 0.1, "slope_cm-1_per_GPa": 0.1, "kinetic_energy_and_motion": "N 49%, Ca 42%"}, {"frequency_cm-1": 176, "symmetry": "A″", "allowed_in": "Raman and infrared", "gruneisen_parameter": 0.4, "slope_cm-1_per_GPa": 0.4, "kinetic_energy_and_motion": "Ca 47%, N 31%, Si 22%"}, {"frequency_cm-1": 178, "symmetry": "A″", "allowed_in": "Raman and infrared", "gruneisen_parameter": 1.45, "slope_cm-1_per_GPa": 1.5, "kinetic_energy_and_motion": "Ca 87%"}, {"frequency_cm-1": 188, "symmetry": "A′", "allowed_in": "Raman and infrared", "gruneisen_parameter": 0.64, "slope_cm-1_per_GPa": 0.7, "kinetic_energy_and_motion": "Ca 50%, N 29%, Si 21%"}, {"frequency_cm-1": 190, "symmetry": "A″", "allowed_in": "Raman and infrared", "gruneisen_parameter": 0.65, "slope_cm-1_per_GPa": 0.7, "kinetic_energy_and_motion": "Ca 69%, N 16%"}, {"frequency_cm-1": 200, "symmetry": "A′", "allowed_in": "Raman and infrared", "gruneisen_parameter": -0.03, "slope_cm-1_per_GPa": 0.0, "kinetic_energy_and_motion": "N 48%, Ca 33%, Si 19%"}, {"frequency_cm-1": 206, "symmetry": "A′", "allowed_in": "Raman and infrared", "gruneisen_parameter": 1.01, "slope_cm-1_per_GPa": 1.2, "kinetic_energy_and_motion": "Ca 58%, N 21%, Si 21%"}, {"frequency_cm-1": 214, "symmetry": "A′", "allowed_in": "Raman and infrared", "gruneisen_parameter": 1.01, "slope_cm-1_per_GPa": 1.2, "kinetic_energy_and_motion": "Ca 66%, N 21%"}, {"frequency_cm-1": 237, "symmetry": "A″", "allowed_in": "Raman and infrared", "gruneisen_parameter": 0.67, "slope_cm-1_per_GPa": 0.9, "kinetic_energy_and_motion": "Ca 44%, N 39%, Si 17%"}, {"frequency_cm-1": 242, "symmetry": "A′", "allowed_in": "Raman and infrared", "gruneisen_parameter": 0.0, "slope_cm-1_per_GPa": 0.0, "kinetic_energy_and_motion": "N 56%, Si 28%, Ca 17%"}, {"frequency_cm-1": 248, "symmetry": "A″", "allowed_in": "Raman and infrared", "gruneisen_parameter": 0.63, "slope_cm-1_per_GPa": 0.9, "kinetic_energy_and_motion": "N 39%, Ca 38%, Si 23%"}, {"frequency_cm-1": 256, "symmetry": "A′", "allowed_in": "Raman and infrared", "gruneisen_parameter": 0.85, "slope_cm-1_per_GPa": 1.2, "kinetic_energy_and_motion": "N 45%, Ca 31%, Si 24%"}, {"frequency_cm-1": 274, "symmetry": "A′", "allowed_in": "Raman and infrared", "gruneisen_parameter": 0.8, "slope_cm-1_per_GPa": 1.3, "kinetic_energy_and_motion": "Si 40%, N 36%, Ca 23%"}, {"frequency_cm-1": 275, "symmetry": "A″", "allowed_in": "Raman and infrared", "gruneisen_parameter": 0.82, "slope_cm-1_per_GPa": 1.3, "kinetic_energy_and_motion": "N 39%, Ca 36%, Si 24%"}, {"frequency_cm-1": 276, "symmetry": "A″", "allowed_in": "Raman and infrared", "gruneisen_parameter": 0.73, "slope_cm-1_per_GPa": 1.1, "kinetic_energy_and_motion": "N 45%, Si 28%, Ca 27%"}, {"frequency_cm-1": 287, "symmetry": "A″", "allowed_in": "Raman and infrared", "gruneisen_parameter": 0.93, "slope_cm-1_per_GPa": 1.5, "kinetic_energy_and_motion": "N 36%, Ca 36%, Si 28%"}, {"frequency_cm-1": 300, "symmetry": "A′", "allowed_in": "Raman and infrared", "gruneisen_parameter": 0.29, "slope_cm-1_per_GPa": 0.5, "kinetic_energy_and_motion": "N 68%, Si 24%"}, {"frequency_cm-1": 309, "symmetry": "A′", "allowed_in": "Raman and infrared", "gruneisen_parameter": 0.52, "slope_cm-1_per_GPa": 0.9, "kinetic_energy_and_motion": "Si 43%, N 32%, Ca 24%"}, {"frequency_cm-1": 320, "symmetry": "A′", "allowed_in": "Raman and infrared", "gruneisen_parameter": 0.07, "slope_cm-1_per_GPa": 0.1, "kinetic_energy_and_motion": "N 70%, Si 25%"}, {"frequency_cm-1": 326, "symmetry": "A″", "allowed_in": "Raman and infrared", "gruneisen_parameter": 0.33, "slope_cm-1_per_GPa": 0.6, "kinetic_energy_and_motion": "Si 50%, N 48%"}, {"frequency_cm-1": 333, "symmetry": "A″", "allowed_in": "Raman and infrared", "gruneisen_parameter": 0.38, "slope_cm-1_per_GPa": 0.7, "kinetic_energy_and_motion": "Si 59%, N 39%"}, {"frequency_cm-1": 345, "symmetry": "A″", "allowed_in": "Raman and infrared", "gruneisen_parameter": 0.27, "slope_cm-1_per_GPa": 0.5, "kinetic_energy_and_motion": "N 74%, Si 24%"}, {"frequency_cm-1": 356, "symmetry": "A″", "allowed_in": "Raman and infrared", "gruneisen_parameter": 0.86, "slope_cm-1_per_GPa": 1.8, "kinetic_energy_and_motion": "N 50%, Si 38%"}, {"frequency_cm-1": 370, "symmetry": "A′", "allowed_in": "Raman and infrared", "gruneisen_parameter": 0.16, "slope_cm-1_per_GPa": 0.3, "kinetic_energy_and_motion": "N 61%, Si 37%"}, {"frequency_cm-1": 372, "symmetry": "A″", "allowed_in": "Raman and infrared", "gruneisen_parameter": 0.17, "slope_cm-1_per_GPa": 0.4, "kinetic_energy_and_motion": "Si 52%, N 47%"}, {"frequency_cm-1": 387, "symmetry": "A′", "allowed_in": "Raman and infrared", "gruneisen_parameter": 0.38, "slope_cm-1_per_GPa": 0.8, "kinetic_energy_and_motion": "N 50%, Si 42%"}, {"frequency_cm-1": 394, "symmetry": "A′", "allowed_in": "Raman and infrared", "gruneisen_parameter": 0.86, "slope_cm-1_per_GPa": 1.9, "kinetic_energy_and_motion": "N 56%, Si 35%"}, {"frequency_cm-1": 395, "symmetry": "A″", "allowed_in": "Raman and infrared", "gruneisen_parameter": 0.43, "slope_cm-1_per_GPa": 1.0, "kinetic_energy_and_motion": "N 53%, Si 43%"}, {"frequency_cm-1": 398, "symmetry": "A′", "allowed_in": "Raman and infrared", "gruneisen_parameter": 0.17, "slope_cm-1_per_GPa": 0.4, "kinetic_energy_and_motion": "N 53%, Si 46%"}, {"frequency_cm-1": 414, "symmetry": "A″", "allowed_in": "Raman and infrared", "gruneisen_parameter": 0.48, "slope_cm-1_per_GPa": 1.1, "kinetic_energy_and_motion": "N 63%, Si 36%"}, {"frequency_cm-1": 425, "symmetry": "A′", "allowed_in": "Raman and infrared", "gruneisen_parameter": 0.36, "slope_cm-1_per_GPa": 0.9, "kinetic_energy_and_motion": "Si 52%, N 46%"}, {"frequency_cm-1": 434, "symmetry": "A″", "allowed_in": "Raman and infrared", "gruneisen_parameter": 0.65, "slope_cm-1_per_GPa": 1.6, "kinetic_energy_and_motion": "N 58%, Si 40%"}, {"frequency_cm-1": 448, "symmetry": "A′", "allowed_in": "Raman and infrared", "gruneisen_parameter": 0.28, "slope_cm-1_per_GPa": 0.7, "kinetic_energy_and_motion": "N 70%, Si 30%"}, {"frequency_cm-1": 448, "symmetry": "A″", "allowed_in": "Raman and infrared", "gruneisen_parameter": 0.53, "slope_cm-1_per_GPa": 1.4, "kinetic_energy_and_motion": "Si 52%, N 47%"}, {"frequency_cm-1": 455, "symmetry": "A′", "allowed_in": "Raman and infrared", "gruneisen_parameter": 0.51, "slope_cm-1_per_GPa": 1.3, "kinetic_energy_and_motion": "N 51%, Si 49%"}, {"frequency_cm-1": 457, "symmetry": "A″", "allowed_in": "Raman and infrared", "gruneisen_parameter": 0.39, "slope_cm-1_per_GPa": 1.0, "kinetic_energy_and_motion": "N 52%, Si 46%"}, {"frequency_cm-1": 469, "symmetry": "A″", "allowed_in": "Raman and infrared", "gruneisen_parameter": 0.47, "slope_cm-1_per_GPa": 1.3, "kinetic_energy_and_motion": "N 51%, Si 48%"}, {"frequency_cm-1": 479, "symmetry": "A′", "allowed_in": "Raman and infrared", "gruneisen_parameter": 0.61, "slope_cm-1_per_GPa": 1.7, "kinetic_energy_and_motion": "N 65%, Si 33%"}, {"frequency_cm-1": 489, "symmetry": "A′", "allowed_in": "Raman and infrared", "gruneisen_parameter": 0.55, "slope_cm-1_per_GPa": 1.6, "kinetic_energy_and_motion": "Si 57%, N 42%"}, {"frequency_cm-1": 506, "symmetry": "A″", "allowed_in": "Raman and infrared", "gruneisen_parameter": 0.58, "slope_cm-1_per_GPa": 1.7, "kinetic_energy_and_motion": "Si 51%, N 48%"}, {"frequency_cm-1": 518, "symmetry": "A′", "allowed_in": "Raman and infrared", "gruneisen_parameter": 0.49, "slope_cm-1_per_GPa": 1.5, "kinetic_energy_and_motion": "Si 52%, N 46%"}, {"frequency_cm-1": 530, "symmetry": "A″", "allowed_in": "Raman and infrared", "gruneisen_parameter": 0.51, "slope_cm-1_per_GPa": 1.5, "kinetic_energy_and_motion": "N 56%, Si 43%"}, {"frequency_cm-1": 556, "symmetry": "A″", "allowed_in": "Raman and infrared", "gruneisen_parameter": 0.51, "slope_cm-1_per_GPa": 1.6, "kinetic_energy_and_motion": "N 53%, Si 44%"}, {"frequency_cm-1": 578, "symmetry": "A″", "allowed_in": "Raman and infrared", "gruneisen_parameter": 0.6, "slope_cm-1_per_GPa": 2.0, "kinetic_energy_and_motion": "N 56%, Si 42%"}, {"frequency_cm-1": 585, "symmetry": "A′", "allowed_in": "Raman and infrared", "gruneisen_parameter": 0.94, "slope_cm-1_per_GPa": 3.1, "kinetic_energy_and_motion": "Si 82%, N 18%"}, {"frequency_cm-1": 597, "symmetry": "A′", "allowed_in": "Raman and infrared", "gruneisen_parameter": 0.47, "slope_cm-1_per_GPa": 1.6, "kinetic_energy_and_motion": "N 72%, Si 25%"}, {"frequency_cm-1": 620, "symmetry": "A″", "allowed_in": "Raman and infrared", "gruneisen_parameter": 0.93, "slope_cm-1_per_GPa": 3.3, "kinetic_energy_and_motion": "Si 75%, N 25%"}, {"frequency_cm-1": 659, "symmetry": "A′", "allowed_in": "Raman and infrared", "gruneisen_parameter": 0.92, "slope_cm-1_per_GPa": 3.5, "kinetic_energy_and_motion": "Si 75%, N 24%"}, {"frequency_cm-1": 666, "symmetry": "A″", "allowed_in": "Raman and infrared", "gruneisen_parameter": 0.88, "slope_cm-1_per_GPa": 3.4, "kinetic_energy_and_motion": "Si 65%, N 35%"}, {"frequency_cm-1": 673, "symmetry": "A″", "allowed_in": "Raman and infrared", "gruneisen_parameter": 0.97, "slope_cm-1_per_GPa": 3.8, "kinetic_energy_and_motion": "N 51%, Si 48%"}, {"frequency_cm-1": 694, "symmetry": "A′", "allowed_in": "Raman and infrared", "gruneisen_parameter": 0.86, "slope_cm-1_per_GPa": 3.4, "kinetic_energy_and_motion": "Si 87%"}, {"frequency_cm-1": 699, "symmetry": "A′", "allowed_in": "Raman and infrared", "gruneisen_parameter": 0.84, "slope_cm-1_per_GPa": 3.4, "kinetic_energy_and_motion": "Si 54%, N 46%"}, {"frequency_cm-1": 713, "symmetry": "A′", "allowed_in": "Raman and infrared", "gruneisen_parameter": 0.94, "slope_cm-1_per_GPa": 3.9, "kinetic_energy_and_motion": "Si 51%, N 49%; stretches Si–N"}, {"frequency_cm-1": 718, "symmetry": "A″", "allowed_in": "Raman and infrared", "gruneisen_parameter": 0.98, "slope_cm-1_per_GPa": 4.1, "kinetic_energy_and_motion": "Si 52%, N 48%; stretches Si–N"}, {"frequency_cm-1": 740, "symmetry": "A′", "allowed_in": "Raman and infrared", "gruneisen_parameter": 0.99, "slope_cm-1_per_GPa": 4.2, "kinetic_energy_and_motion": "Si 51%, N 49%; stretches Si–N"}, {"frequency_cm-1": 754, "symmetry": "A″", "allowed_in": "Raman and infrared", "gruneisen_parameter": 1.12, "slope_cm-1_per_GPa": 4.8, "kinetic_energy_and_motion": "N 54%, Si 46%; stretches Si–N"}, {"frequency_cm-1": 760, "symmetry": "A′", "allowed_in": "Raman and infrared", "gruneisen_parameter": 1.13, "slope_cm-1_per_GPa": 4.9, "kinetic_energy_and_motion": "N 59%, Si 41%; stretches Si–N"}, {"frequency_cm-1": 776, "symmetry": "A′", "allowed_in": "Raman and infrared", "gruneisen_parameter": 1.49, "slope_cm-1_per_GPa": 6.7, "kinetic_energy_and_motion": "N 75%, Si 25%; stretches Si–N"}, {"frequency_cm-1": 787, "symmetry": "A″", "allowed_in": "Raman and infrared", "gruneisen_parameter": 1.16, "slope_cm-1_per_GPa": 5.3, "kinetic_energy_and_motion": "N 61%, Si 39%; stretches Si–N"}, {"frequency_cm-1": 801, "symmetry": "A″", "allowed_in": "Raman and infrared", "gruneisen_parameter": 1.39, "slope_cm-1_per_GPa": 6.4, "kinetic_energy_and_motion": "N 74%, Si 26%; stretches Si–N"}, {"frequency_cm-1": 813, "symmetry": "A′", "allowed_in": "Raman and infrared", "gruneisen_parameter": 1.26, "slope_cm-1_per_GPa": 5.9, "kinetic_energy_and_motion": "N 78%, Si 22%; stretches Si–N"}, {"frequency_cm-1": 836, "symmetry": "A″", "allowed_in": "Raman and infrared", "gruneisen_parameter": 1.5, "slope_cm-1_per_GPa": 7.2, "kinetic_energy_and_motion": "N 77%, Si 23%; stretches Si–N"}, {"frequency_cm-1": 838, "symmetry": "A′", "allowed_in": "Raman and infrared", "gruneisen_parameter": 1.46, "slope_cm-1_per_GPa": 7.0, "kinetic_energy_and_motion": "N 77%, Si 23%; stretches Si–N"}, {"frequency_cm-1": 841, "symmetry": "A′", "allowed_in": "Raman and infrared", "gruneisen_parameter": 1.35, "slope_cm-1_per_GPa": 6.5, "kinetic_energy_and_motion": "N 79%, Si 21%; stretches Si–N"}, {"frequency_cm-1": 855, "symmetry": "A″", "allowed_in": "Raman and infrared", "gruneisen_parameter": 1.2, "slope_cm-1_per_GPa": 5.9, "kinetic_energy_and_motion": "N 76%, Si 24%; stretches Si–N"}, {"frequency_cm-1": 892, "symmetry": "A″", "allowed_in": "Raman and infrared", "gruneisen_parameter": 1.46, "slope_cm-1_per_GPa": 7.5, "kinetic_energy_and_motion": "N 77%, Si 23%; stretches Si–N"}, {"frequency_cm-1": 897, "symmetry": "A′", "allowed_in": "Raman and infrared", "gruneisen_parameter": 1.43, "slope_cm-1_per_GPa": 7.4, "kinetic_energy_and_motion": "N 83%, Si 17%; stretches Si–N"}, {"frequency_cm-1": 908, "symmetry": "A″", "allowed_in": "Raman and infrared", "gruneisen_parameter": 1.16, "slope_cm-1_per_GPa": 6.1, "kinetic_energy_and_motion": "N 75%, Si 25%; stretches Si–N"}, {"frequency_cm-1": 916, "symmetry": "A′", "allowed_in": "Raman and infrared", "gruneisen_parameter": 1.25, "slope_cm-1_per_GPa": 6.6, "kinetic_energy_and_motion": "N 77%, Si 23%; stretches Si–N"}, {"frequency_cm-1": 926, "symmetry": "A″", "allowed_in": "Raman and infrared", "gruneisen_parameter": 1.11, "slope_cm-1_per_GPa": 5.9, "kinetic_energy_and_motion": "N 76%, Si 24%; stretches Si–N"}, {"frequency_cm-1": 939, "symmetry": "A′", "allowed_in": "Raman and infrared", "gruneisen_parameter": 1.15, "slope_cm-1_per_GPa": 6.2, "kinetic_energy_and_motion": "N 83%, Si 17%; stretches Si–N"}, {"frequency_cm-1": 942, "symmetry": "A″", "allowed_in": "Raman and infrared", "gruneisen_parameter": 1.23, "slope_cm-1_per_GPa": 6.7, "kinetic_energy_and_motion": "N 76%, Si 24%; stretches Si–N"}, {"frequency_cm-1": 960, "symmetry": "A′", "allowed_in": "Raman and infrared", "gruneisen_parameter": 1.03, "slope_cm-1_per_GPa": 5.7, "kinetic_energy_and_motion": "N 81%, Si 19%; stretches Si–N"}, {"frequency_cm-1": 967, "symmetry": "A′", "allowed_in": "Raman and infrared", "gruneisen_parameter": 1.06, "slope_cm-1_per_GPa": 5.9, "kinetic_energy_and_motion": "N 87%; stretches Si–N"}, {"frequency_cm-1": 968, "symmetry": "A″", "allowed_in": "Raman and infrared", "gruneisen_parameter": 1.08, "slope_cm-1_per_GPa": 6.0, "kinetic_energy_and_motion": "N 84%, Si 16%; stretches Si–N"}, {"frequency_cm-1": 989, "symmetry": "A′", "allowed_in": "Raman and infrared", "gruneisen_parameter": 1.4, "slope_cm-1_per_GPa": 8.0, "kinetic_energy_and_motion": "N 81%, Si 19%; stretches Si–N"}, {"frequency_cm-1": 995, "symmetry": "A″", "allowed_in": "Raman and infrared", "gruneisen_parameter": 1.29, "slope_cm-1_per_GPa": 7.4, "kinetic_energy_and_motion": "N 90%; stretches Si–N"}, {"frequency_cm-1": 1021, "symmetry": "A″", "allowed_in": "Raman and infrared", "gruneisen_parameter": 0.97, "slope_cm-1_per_GPa": 5.7, "kinetic_energy_and_motion": "N 77%, Si 22%; stretches Si–N"}, {"frequency_cm-1": 1035, "symmetry": "A′", "allowed_in": "Raman and infrared", "gruneisen_parameter": 1.07, "slope_cm-1_per_GPa": 6.4, "kinetic_energy_and_motion": "N 87%; stretches Si–N"}, {"frequency_cm-1": 1071, "symmetry": "A″", "allowed_in": "Raman and infrared", "gruneisen_parameter": 0.97, "slope_cm-1_per_GPa": 6.0, "kinetic_energy_and_motion": "N 78%, Si 22%; stretches Si–N"}, {"frequency_cm-1": 1081, "symmetry": "A″", "allowed_in": "Raman and infrared", "gruneisen_parameter": 0.98, "slope_cm-1_per_GPa": 6.1, "kinetic_energy_and_motion": "N 82%, Si 18%; stretches Si–N"}, {"frequency_cm-1": 1106, "symmetry": "A′", "allowed_in": "Raman and infrared", "gruneisen_parameter": 0.95, "slope_cm-1_per_GPa": 6.0, "kinetic_energy_and_motion": "N 79%, Si 21%; stretches Si–N"}], "bulk_modulus_GPa": 174, "percent_change_of_axes_for_1_percent_of_volume": {"a": 0.28, "b": 0.3, "c": 0.37}}, "structure": {"cell": {"a": 14.338, "b": 5.599, "c": 9.679, "beta": 111.99}, "sites": [["Ca", "4a", 0, 0.2361, 0], ["Ca", "4a", 0.1093, 0.2464, 0.6957], ["Si", "4a", 0.0571, 0.1941, 0.3511], ["Si", "4a", 0.2538, 0.0034, 0.061], ["Si", "4a", 0.2552, 0.2904, 0.3159], ["Si", "4a", 0.3549, 0.4977, 0.124], ["Si", "4a", 0.3618, 0.208, 0.866], ["N", "4a", 0.1283, 0.0098, 0.4944], ["N", "4a", 0.1306, 0.3437, 0.271], ["N", "4a", 0.2949, 0.258, 0.1677], ["N", "4a", 0.295, 0.017, 0.4138], ["N", "4a", 0.3027, 0.2476, 0.6737], ["N", "4a", 0.3331, 0.4859, 0.9329], ["N", "4a", 0.4803, 0.4968, 0.7155], ["N", "4a", 0.4861, 0.1395, 0.9275]], "relaxed_in": "r²SCAN", "starting_structure": "a calculated one from the Materials Project"}, "ground_state": {"method": "r²SCAN", "program": "dft", "energy_above_hull_meV_per_atom": 0, "magnetic_order": "none"}, "notes_on_the_results": {"notes": ["A separate calculation of its harmonic spectrum, by frozen waves, found no imaginary mode at its own wavevectors."]}, "run_times": {"this_property": ["r²SCAN relaxation in a fixed cell, 7 runs (30 atoms, 108 k-points): from 21 s (3 steps) to 46 s (6 steps) on 16 vCPUs (AMD EPYC), summing to 3.4 min.", "r²SCAN DFPT Γ-point phonons with their ground state, 3 runs (30 atoms, 30 k-points): 65 to 84 s each on 16 vCPUs (AMD EPYC), summing to 3.6 min.", "Together these used 1.9 vCPU-hours."]}}